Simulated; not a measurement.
{"formula": "InBO2", "space_group": "P4_1", "property": "band gap under pressure", "method": {"name": "r²SCAN, from cells of slightly less and more volume with the shape and atoms relaxed, at 0 K", "program": "dft", "known_error": "In our tests of r²SCAN on nine mostly stiff crystals without moments, the gap's dE/d ln V was on average 1.0 eV from the measured one and its dE/dP 7 meV per GPa, though a soft crystal's error per GPa can be many times that."}, "notes": ["The remaining notes are on the crystal's structure and ground state.", "The gap of an oxide of Zn, Cd, In or tetravalent Sn in r²SCAN is often half the real one."], "caution": "The crystal's structure or ground state is in some doubt; see the notes after the results.", "values": {"gap_slope_with_pressure_meV_per_GPa": -116, "gap_slope_with_log_volume_eV": 2.08, "least_direct_gap_slope_with_log_volume_eV": 2.11, "hydrostatic_bulk_modulus_GPa": 18.0}, "structure": {"cell": {"a": 7.296, "c": 9.144}, "sites": [["In", "4a", -0.0103, 0.252, 0], ["In", "4a", 0.2304, 0.2884, 0.336], ["B", "4a", 0.1357, 0.4655, 0.7729], ["B", "4a", 0.394, 0.5399, 0.6053], ["O", "4a", 0.0436, 0.5437, 0.3105], ["O", "4a", 0.1957, 0.5049, 0.6336], ["O", "4a", 0.2628, 0.427, 0.8813], ["O", "4a", 0.4311, 0.4919, 0.4537]], "relaxed_in": "r²SCAN", "starting_structure": "a calculated one from the Alexandria database"}, "ground_state": {"method": "r²SCAN", "program": "dft", "energy_above_hull_meV_per_atom": 76, "band_gap_eV": 1.66, "magnetic_order": "none"}, "notes_on_the_results": {"notes": ["With 2% less and more volume (steps of 0.02 in ln V), and the shape and atoms relaxed, the pressure changes by +0.38 and −0.34 GPa, which is a bulk modulus of 18.0 GPa. Each 1% of volume changes a by 0.53% and c by −0.06%.", "The r²SCAN gap changes by −40 meV when squeezed and by +43 meV when stretched, so dE/d ln V is 2.08 eV and dE/dP is −115.7 meV per GPa.", "The least direct gap changes by −41 meV when squeezed and by +43 meV when stretched, so its dE/d ln V is 2.11 eV and its dE/dP is −117.6 meV per GPa.", "The remaining notes are on the crystal's structure and ground state.", "The crystal's relaxation moved far from the starting structure."]}, "run_times": {"this_property": ["r²SCAN relaxation in a fixed cell, 5 runs (32 atoms, 96 k-points): from 29 s (2 steps) to 64 s (8 steps) on 16 vCPUs (AMD EPYC), summing to 3.5 min.", "r²SCAN single point with band energies, 3 runs (32 atoms, bands at 23 k-points): from 17 s (36 k-points) to 17 s (3×3×3 k-mesh) on 16 vCPUs (AMD EPYC), summing to 51 s.", "Together these used 69 vCPU-minutes."]}}